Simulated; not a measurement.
{"formula": "V3P2", "space_group": "Pnma", "property": "magnetic ground state among collinear orders", "method": {"name": "r²SCAN", "program": "dft", "known_error": "On metals of V to Ni other than oxides and halides in our tests, it told rightly whether a magnet has a net moment or is an antiferromagnet in 82 of 96, made strong magnets' net moments 14% too large on average, and gave moments to 13 of 22 that have no magnetic order. Its competing phases and elements may have used any of our builds. Put on one zero, their energies agreed within 0.13 meV per atom in nine of ten, but about one magnetic run in fifty ended in another state."}, "notes": ["The moments are spins alone, and a site's is that within a sphere whose radius is about 0.4 of its atom's shortest bond.", "A label such as V1 counts that element's sites, in the structure's order.", "Plain r²SCAN's moments in the antiferromagnetic metals that we tested were about right where the measured ones are large, but 1 to 2 μB too high where those are about 2 μB or less. Plain r²SCAN also gives moments, small or large, to many metals that have no magnetic order."], "caution": "Some of these results are doubtful; see the notes after them.", "values": {"magnetic_order": "antiferromagnetic", "kind_of_order_is_decided_in_this_method": false, "net_moment_μB_per_formula_unit": 0.0, "site_moments_μB": {"V1": [0.49, -0.49], "V2": [0.42, -0.42], "V3": [0.39, -0.39]}, "list_of_orders": [{"order": "the ground state's order (spins opposed in all of the V2–V3 pairs at 2.60 Å)", "energy_meV_per_magnetic_atom": -1.2}, {"order": "no moments", "energy_meV_per_magnetic_atom": 0}]}, "structure": {"cell": {"a": 9.188, "b": 3.224, "c": 8.754}, "sites": [["V", "4c", 0.0486, 0.25, 0.1212], ["V", "4c", 0.2092, 0.25, 0.7886], ["V", "4c", 0.3778, 0.25, 0.0741], ["P", "4c", 0.301, 0.25, 0.4936], ["P", "4c", 0.4622, 0.25, 0.8227]], "relaxed_in": "r²SCAN", "starting_structure": "a calculated one from the Alexandria database"}, "ground_state": {"method": "r²SCAN", "program": "dft", "energy_above_hull_meV_per_atom": 39}, "notes_on_the_results": {"notes": ["By their coarse meshes of k-points, the list's energies can be several meV off.", "The crystal lies 39 meV per atom above another structure of this formula, one built by analogy with a form of V₃As₂, in space group P4/m.", "The magnetic order is undecided, since the lowest states are too close to rank with confidence. The values are for one of them. Spins are opposed in all of the V2–V3 pairs at 2.60 Å and in all of the V1–V1 pairs at 2.81 Å. The spins form alternating (010) layers, 1.6 Å apart. DFT often gives a metal weak moments that the real one lacks, so this one's may not be real.", "This is the lowest state found from 61 collinear starts. The list's distances and energies, per V, are from rougher runs with fewer k-points, on the structure relaxed from parallel spins. With the two compared states relaxed and with the full k-points, this state lies 1.5 meV per V below the state without moments."]}}